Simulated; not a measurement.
{"formula": "CaCu8Sn3", "space_group": "P3m1", "property": "plasma frequency and Fermi velocity", "method": {"name": "r²SCAN", "program": "The DFT code and BoltzTraP2 26.3.1", "known_error": "In our tests on 28 metals, its plasma frequencies missed the measured ones by 13% in the median and were mostly too high, most of all in the magnets Fe and FeSn, at 1.7 and 2.6 times the measured."}, "notes": ["BoltzTraP2 interpolated the bands from 2604 irreducible k-points. The sums over the Fermi surface are at 300 K, without spin–orbit coupling. The plasma frequency is Drude's, unscreened. All electrons are taken to have one mean free path λ, which isn't calculated. Correlations that make electrons heavier are left out.", "The remaining notes are on the crystal's structure and ground state.", "r²SCAN puts grey tin, the reference for Sn, about 0.1 eV per atom too far below white tin, the metal (against the real difference in Mehl et al., arXiv:2010.07168). So a metal's formation energy can be about 0.1 eV too high for each Sn atom, as our fit to measured intermetallics also finds, with a wide scatter. That changes its energy above the hull only where elemental Sn is a competing phase."], "values": {"plasma_frequency_eV": 4.41, "rms_fermi_velocity_1e5_m_per_s": 6.45, "resistivity_times_mean_free_path_1e-16_ohm_m2": 18.1, "lowest_plasma_frequency_eV": 4.14, "highest_plasma_frequency_eV": 4.54, "resistivity_times_mean_free_path_along_best_axis_1e-16_ohm_m2": 17.1, "resistivity_times_mean_free_path_along_worst_axis_1e-16_ohm_m2": 20.6}, "structure": {"cell": {"a": 5.081, "c": 8.307}, "sites": [["Ca", "1a", 0, 0, 0], ["Cu", "1b", "1/3", "2/3", 0.0687], ["Cu", "1b", "1/3", "2/3", 0.5651], ["Cu", "3d", 0.1661, 0.8339, 0.3222], ["Cu", "3d", 0.5, 0.5, 0.8097], ["Sn", "1a", 0, 0, 0.6247], ["Sn", "1c", "2/3", "1/3", 0.1224], ["Sn", "1c", "2/3", "1/3", 0.5066]], "relaxed_in": "r²SCAN", "starting_structure": "a calculated one from the Alexandria database"}, "ground_state": {"method": "r²SCAN", "program": "dft", "energy_above_hull_meV_per_atom": 126, "magnetic_order": "none"}, "notes_on_the_results": {"notes": ["The plasma frequency is 4.54 eV in the ab plane and 4.14 along c, with a root mean square of 4.41. On their own k-mesh, these sums have 0.28 states per eV and atom at the Fermi level.", "The resistivity times λ is 17.1 × 10⁻¹⁶ Ω m² in the ab plane and 20.6 along c, with a harmonic mean of 18.1."]}, "run_times": {"this_property": ["r²SCAN single point with band energies (12 atoms, 288 k-points, bands at 54 k-points): 21 s on 4 vCPUs (AMD EPYC).", "r²SCAN single point with band energies, 12 runs (12 atoms, 288 k-points): from 24 s (bands at 147 k-points) to 2.2 min (bands at 496 k-points) on 16 vCPUs, summing to 13 min.", "BoltzTraP2, band interpolation and Boltzmann transport, 5 runs (12 atoms, 5 bands): from 8 s (54 irreducible k-points) to 48 s (2,604 irreducible k-points) on 4 vCPUs (AMD EPYC), summing to 88 s.", "Together these used 3.6 vCPU-hours."]}}